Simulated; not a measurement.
{"material": "amorphous Hf₅₁Zr₂₉Lu₁₂Ti₈ oxide", "nominal_atomic_percent": {"Hf": 17.35, "Lu": 4.08, "O": 65.99, "Ti": 2.72, "Zr": 9.86}, "how_its_cells_were_made": "The learned potential PET-MAD-S 1.6 cooled 6 melts of about 101 atoms (starting temperature 4300 to 4500 K) at 96 to 290 K/ps, with its pressure corrected to DFT's, to 45% of their starting temperature, and then to 300 K in a few ps. VASP, in r²SCAN+rVV10 without spin, then relaxed each glass's atoms and volume at 0 K. Springs kept the hot anions from pairing. So fast a quench leaves more disorder than a real glass has, and the composition may really crystallise or unmix.", "cells": 6, "density": {"method": "The volume that VASP's r²SCAN+rVV10 gave after the learned potential's quench.", "known_error": "It was 4% from the measured density (root mean square) in 45 oxide glasses and dense films.", "g_per_cm3": 7.86}, "thermal_conductivity": {"method": "Calculated by the harmonic theory of Allen and Feldman, in r²SCAN+rVV10 without spin, by our plane-wave PAW DFT code. That relaxed each cell's atoms again at its volume, to 0.003 eV/Å, and found its force constants by perturbation theory, at 500 eV and Γ. They were interpolated to 4×4×4 wavevectors, with the long-ranged forces of the Born charges. A mode's diffusivity sums its couplings to the others by the heat flux, and we gave that sum's delta function a Gaussian's standard deviation of 1.1 to 1.2 meV, which is four spacings of the lower half of the modes. The modes have Bose–Einstein statistics, and the structure is frozen at every temperature. Anharmonicity, the long free paths of sound waves, any electrons' heat and a film's interfaces are left out.", "known_error": "It usually reads low, and it failed its check on films. For about 55 bulk oxide glasses at room temperature, it gave a median 0.8 of the measured value, and 0.65 to 1.1 for eight in ten. About a quarter of those were measured as diffusivities, which we multiplied by our own heat capacities. For 19 oxide and nitride films the median was 0.8 too, but that range was 0.5 to 1.6, and it predicted the changes between one laboratory's films no better than assuming none. In–Zn and In–Ga–Zn oxides read 0.45 to 0.75, and no oxide of Hf or Zr could be checked. Other temperatures are nearly unchecked, and the cold values can be much lower still, as Si₃N₄'s was at 100 K.", "numerical_tests": "In tests on three to fourteen oxide cells each, other k-points, a higher cutoff or HSE06 moved the value at 300 K by under 2%. Twice the atoms moved Al₂O₃'s by 2%, and SiO₂'s by −1 ± 8%. VASP's force constants, with our own sum, agreed within 3% in two cells.", "cautions": ["Some of these results are doubtful; see the notes after them."], "at_300_k_w_per_m_k": 0.864, "its_standard_error_over_the_cells": 0.01, "by_cell_at_300_k_w_per_m_k": {"1": 0.888, "2": 0.867, "3": 0.842, "4": 0.804, "5": 0.885, "6": 0.895}, "thermal_diffusivity_at_300_k_mm2_per_s": 0.341, "by_temperature_w_per_m_k": {"100 K": 0.41, "150 K": 0.577, "200 K": 0.705, "250 K": 0.797, "300 K": 0.864, "400 K": 0.946, "500 K": 0.992, "600 K": 1.02}, "notes_on_the_results": {"cautions": ["In cell 5, some interpolated modes away from Γ are imaginary, and are left out."]}}, "minimum_thermal_conductivity": {"method": "Cahill and Pohl's formula, for comparison, with the speeds of sound from Voigt's averages of VASP's r²SCAN+rVV10 elastic constants. For those a learned potential proposed how the ions follow a strain.", "known_error": "For about 75 oxides and nitrides, the value at 300 K was a median 1.0 times the measured one, and 0.7 to 1.6 for eight in ten. Such cells' Young's moduli average about a fifth under the measured ones, so the speeds are probably a tenth low.", "longitudinal_and_transverse_speeds_km_per_s": [5.07, 2.64], "at_300_k_w_per_m_k": 0.96, "at_high_temperature_w_per_m_k": 1.1}, "thermodynamics": {"method": "Our harmonic sums over the same r²SCAN+rVV10 modes of our DFT code, at constant volume.", "known_error": "They weren't checked against measurements. They leave out anharmonicity, expansion, the glass transition and the configurational entropy.", "heat_capacity_j_per_g_k": {"100 K": 0.131, "150 K": 0.199, "200 K": 0.253, "250 K": 0.293, "300 K": 0.322, "400 K": 0.359, "500 K": 0.379, "600 K": 0.392}, "vibrational_entropy_at_300_k_j_per_k_and_mole_of_atoms": 19.8, "zero_point_energy_mev_per_atom": 67.7}, "vibrations": {"method": "Our sums over the same harmonic r²SCAN+rVV10 modes and Allen–Feldman diffusivities of our DFT code, with the cells pooled. A participation ratio is 1 where all atoms share a mode's energy equally.", "known_error": "They weren't checked against measurements. In four cells of various glasses, VASP's wavenumbers agreed within about 5 cm⁻¹ (root mean square). So small a cell describes the lowest band poorly, and overstates a localised mode's participation ratio.", "columns": ["per cent of the modes", "their mean diffusivity in mm²/s", "per cent of the conductivity at 300 K", "their mean participation ratio at Γ", "per cent of the infrared intensity at Γ, by the Born charges of every cell"], "by_wavenumber_per_cm": {"0 to 50": [1.5, 0.947, 5.6, 0.16, 0.1], "50 to 100": [7.5, 0.473, 13.6, 0.21, 0.7], "100 to 150": [9.9, 0.39, 14.5, 0.26, 1.4], "150 to 200": [8.3, 0.348, 10.6, 0.33, 2.9], "200 to 250": [8.2, 0.285, 8.2, 0.36, 6.9], "250 to 300": [7.6, 0.28, 7.2, 0.38, 11.3], "300 to 350": [7.3, 0.297, 6.9, 0.38, 14.3], "350 to 400": [7.4, 0.317, 7.0, 0.37, 15.3], "400 to 450": [7.4, 0.32, 6.5, 0.37, 12.5], "450 to 500": [7.4, 0.309, 5.8, 0.34, 11.4], "500 to 550": [6.8, 0.287, 4.5, 0.32, 8.1], "550 to 600": [5.8, 0.288, 3.5, 0.3, 5.6], "600 to 650": [4.0, 0.281, 2.2, 0.28, 3.2], "650 to 700": [3.3, 0.295, 1.7, 0.28, 1.7], "700 to 750": [3.7, 0.27, 1.5, 0.26, 2.1], "750 to 800": [2.8, 0.17, 0.7, 0.15, 1.4], "800 to 850": [0.8, 0.091, 0.1, 0.06, 0.5], "850 to 900": [0.3, 0.088, 0.0, 0.03, 0.8]}}, "dielectric_response": {"method": "Perturbation theory in r²SCAN+rVV10 by our DFT code, on a shifted 2×2×2 mesh, with the ions' part from the harmonic modes at Γ. One soft mode can dominate that part in a cell, so these are medians over every cell.", "known_error": "These weren't themselves checked against measurements. In 356 oxide cells both constants were a median 2% above those of a method in VASP, whose static constant erred by about 25% against measured oxides. That one was 1.6 to 1.8 times too high for five of nine films with much La or Zr, and only 0.4 to 0.6 of the four highest measured constants, those of Nb₂O₅, SrTa₂O₆, LaLuO₃ and a bismuth borate.", "electronic_dielectric_constant": 4.51, "static_dielectric_constant": 21.1, "mean_born_charges_e": {"Hf": 5.03, "Lu": 3.82, "O": -2.51, "Ti": 4.57, "Zr": 5.07}}, "notes_on_the_results": {"remarks": ["2 of the 6 melts showed Bragg peaks at first, and ended amorphous only when cooled again, faster."]}, "run_times": ["r²SCAN+rVV10 relaxation, perturbation theory with a field and Allen–Feldman sums in our DFT code, 6 runs (100 to 103 atoms): 649 to 839 s each on 16 vCPUs (AMD EPYC)."]}